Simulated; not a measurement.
{"formula": "CrNi6Pt2", "space_group": "C2/m", "property": "relaxed structure and formation energy", "method": {"name": "r²SCAN", "program": "dft", "known_error": "On magnetic metals in our tests, it missed measured formation enthalpies by 0.08 eV per atom and volumes by 2% on average. Its competing phases and elements may have used any of our builds. Put on one zero, their energies agreed within 0.13 meV per atom in nine of ten, but about one magnetic run in fifty ended in another state."}, "notes": ["A learned potential took the relaxation's first steps, and DFT finished it. No distortion of lower symmetry was looked for, except any that an order of spins or orbitals brings, so the crystal may be unstable against one.", "The values with spin–orbit coupling rest on a further run, with no atom moved and the spins started along c. All the others leave it out.", "The hull is built from a list of measured and predicted phases of these elements, in the same method. Most of those were relaxed by a learned potential and then loosely by DFT, which in a few left the potential's cell as it was.", "In our tests the cohesive energies of 22 transition metals missed by 0.4 eV per atom on average, and a compound carries its elements' errors in proportion.", "The states at the Fermi level are averaged over about 0.1 eV.", "A label such as Ni1 counts that element's sites, in the structure's order.", "The formation energy is relative to antiferromagnetic bcc Cr, ferromagnetic fcc Ni and fcc Pt.", "Our list of phases has no other structure of this formula, so none was compared.", "r²SCAN puts the magnetic metals Cr, Fe and Co too low in energy beside many of their compounds, so one that has been made can seem unstable, most of all where that element is among its competing phases. In our tests, the formation energies of CoSb, Co₂P, Zr₂Co, HfCo₂, FeGe, FeSi and Cr₃Si lay about 0.1 to 0.2 eV per atom above measured ones, but those of Pt's alloys with Cr or Fe (CrPt₃, FePt, FePt₃ and Fe₃Pt) lay about as far below.", "r²SCAN can give a metal moments that are too large, or that the real one lacks, and can choose the wrong order."], "structure": {"cell": {"a": 10.931, "b": 3.593, "c": 5.804, "beta": 108.52}, "sites": [["Cr", "2a", 0, 0, 0], ["Ni", "4i", 0.1192, 0, 0.6806], ["Ni", "4i", 0.226, 0, 0.3284], ["Ni", "4i", 0.3285, 0, 1.0003], ["Pt", "4i", 0.442, 0, 0.6679]], "relaxed_in": "r²SCAN", "before_relaxation": {"source": "a calculated one from the Alexandria database", "space_group": "C2/m", "cell": {"a": 10.913, "b": 3.621, "c": 5.829, "beta": 108.37}, "sites": [["Cr", "2a", 0, 0, 0], ["Ni", "4i", 0.1172, 0, 0.6824], ["Ni", "4i", 0.2251, 0, 0.3268], ["Ni", "4i", 0.3307, 0, 0.9985], ["Pt", "4i", 0.4433, 0, 0.6723]]}}, "values": {"formation_energy_eV_per_atom": -0.08, "energy_above_hull_meV_per_atom": 66, "cohesive_energy_eV_per_atom": 4.83, "band_gap_eV": 0.0, "states_at_fermi_level_per_eV_per_atom": 0.94, "unenhanced_sommerfeld_coefficient_mJ_per_K2_per_mol_of_atoms": 2.21, "density_g_per_cm3": 12.21, "volume_Å3_per_atom": 12.01, "magnetic_order": "ferromagnetic", "kind_of_order_is_decided_in_this_method": true, "net_moment_μB_per_formula_unit": 7.58, "formation_energy_with_spin_orbit_eV_per_atom": -0.078, "band_gap_with_spin_orbit_eV": 0.0, "states_at_fermi_level_with_spin_orbit_per_eV_per_atom": 0.96, "dimensions_of_bonding": 3, "is_polar": false, "nearest_neighbours_Å": {"Ni–Ni": 2.45, "Ni–Pt": 2.55, "Cr–Pt": 2.56}, "neighbours": {"Cr": "4 Pt at 2.56 Å and 8 Ni (2 at 2.58 and 6 at 2.60 Å) [cuboctahedron]", "Ni1": "7 Ni at 2.45 to 2.78 Å, 1 Cr at 2.58 Å and 4 Pt at 2.63 Å [cuboctahedron]", "Ni2": "8 Ni at 2.48 to 2.66 Å, 3 Pt (1 at 2.55 and 2 at 2.57 Å) and 1 Cr at 2.60 Å [cuboctahedron]", "Ni3": "8 Ni at 2.45 to 2.55 Å, 2 Cr at 2.60 Å and 2 Pt at 2.60 and 2.63 Å [cuboctahedron]", "Pt": "9 Ni at 2.55 to 2.63 Å, 2 Cr at 2.56 Å and 1 Pt at 2.64 Å [cuboctahedron]"}, "shortest_distances_of_other_pairs_Å": {"Cr–Cr": 3.59}, "lowest_mixture_of_other_formulas": [{"formula": "Ni3Pt", "space_group": "Pm-3m", "share_of_atoms": 0.444, "formation_energy_eV_per_atom": -0.09, "structure_is_from": "the Materials Project"}, {"formula": "Ni", "share_of_atoms": 0.333}, {"formula": "CrPt", "space_group": "P4/mmm", "share_of_atoms": 0.222, "formation_energy_eV_per_atom": -0.477, "structure_is_from": "the Materials Project"}], "energy_above_that_mixture_meV_per_atom": 66}, "run_times": {"relaxation_and_ground_state": ["The learned potential PET-OMat, first guess at the structure, which DFT may not use (9 atoms): 13 s on 4 vCPUs (AMD EPYC).", "r²SCAN single point, 2 runs (9 atoms): 17 s (432 k-points, light settings) and 19 s (100 k-points, spin-polarised) on 4 vCPUs (AMD EPYC).", "r²SCAN single point, 14 runs (spin-polarised): from 9 s (9 atoms, 432 k-points, light settings) to 2.6 min (36 atoms, 140 k-points, light settings) on 16 vCPUs (AMD EPYC), summing to 7.6 min.", "r²SCAN relaxation, 3 runs (spin-polarised, 5 steps): from 21 s (9 atoms, 392 k-points) to 54 s (18 atoms, 210 k-points) on 16 vCPUs (AMD EPYC), summing to 2.0 min.", "r²SCAN single point, with its SCF unconverged (18 atoms, 256 k-points, spin-polarised, light settings): 4.1 min on 16 vCPUs (AMD EPYC).", "r²SCAN single point (18 atoms, 256 k-points, spin-polarised, light settings): 5.6 min on 32 vCPUs (AMD EPYC).", "r²SCAN single point with band energies, 2 runs (9 atoms, 972 k-points, spin-polarised): 35 s (bands at 275 k-points) and 37 s (bands at 276 k-points) on 16 vCPUs (AMD EPYC).", "r²SCAN single point with density of states (9 atoms, 225 k-points, 1,800-point k-mesh for the density of states, spin-polarised): 21 s on 16 vCPUs (AMD EPYC).", "r²SCAN+SOC single point with density of states (9 atoms, 225 k-points, 1,800-point k-mesh for the density of states): 88 s on 16 vCPUs (AMD EPYC).", "Together these used 7.5 vCPU-hours."]}}